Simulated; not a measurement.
{"formula": "AuIn2Ga", "space_group": "R3m", "property": "relaxed structure and formation energy", "method": {"name": "r²SCAN", "program": "dft", "known_error": "On alloys and other crystals with few anions or none in our tests, it missed measured formation enthalpies by 0.05 eV per atom and volumes by 1.5% on average. Its competing phases and elements may have used any of our builds. Put on one zero, their energies agreed within 0.13 meV per atom in nine of ten, but about one magnetic run in fifty ended in another state."}, "notes": ["A learned potential took the relaxation's first steps, and DFT finished it. No distortion of lower symmetry was looked for, except any that an order of spins or orbitals brings, so the crystal may be unstable against one.", "The values with spin–orbit coupling rest on a further run, with no atom moved. All the others leave it out.", "The hull is built from a list of measured and predicted phases of these elements, in the same method. Most of those were relaxed by a learned potential and then loosely by DFT, which in a few left the potential's cell as it was.", "In our tests the cohesive energies of 22 transition metals missed by 0.4 eV per atom on average, and a compound carries its elements' errors in proportion.", "The states at the Fermi level are averaged over about 0.1 eV.", "A label such as In1 counts that element's sites, in the structure's order.", "The formation energy is relative to fcc Au, tetragonal In and α-Ga.", "Our list of phases has no other structure of this formula, so none was compared."], "values": {"formation_energy_eV_per_atom": -0.099, "energy_above_hull_meV_per_atom": 135, "cohesive_energy_eV_per_atom": 2.86, "band_gap_eV": 0.0, "states_at_fermi_level_per_eV_per_atom": 0.34, "unenhanced_sommerfeld_coefficient_mJ_per_K2_per_mol_of_atoms": 0.8, "density_g_per_cm3": 8.8, "volume_Å3_per_atom": 23.41, "magnetic_order": "none", "formation_energy_with_spin_orbit_eV_per_atom": -0.107, "band_gap_with_spin_orbit_eV": 0.0, "states_at_fermi_level_with_spin_orbit_per_eV_per_atom": 0.34, "dimensions_of_bonding": 3, "is_polar": true, "nearest_neighbours_Å": {"Au–Ga": 2.71, "Au–In": 2.79}, "neighbours": {"Au": "1 Ga at 2.71 Å and 6 In (3 at 2.79 and 3 at 2.87 Å)", "In1": "3 Au at 2.79 Å, 3 Ga at 3.10 Å and 4 In (1 at 3.10 and 3 at 3.44 Å)", "In2": "3 Au at 2.87 Å, 3 Ga at 2.96 Å and 4 In (1 at 3.10 and 3 at 3.44 Å)", "Ga": "1 Au at 2.71 Å and 6 In (3 at 2.96 and 3 at 3.10 Å)"}, "lowest_mixture_of_other_formulas": [{"formula": "AuIn2", "space_group": "Fm-3m", "share_of_atoms": 0.75, "formation_energy_eV_per_atom": -0.312, "structure_is_from": "the Materials Project"}, {"formula": "Ga", "share_of_atoms": 0.25}], "energy_above_that_mixture_meV_per_atom": 135}, "structure": {"cell": {"a": 4.496, "c": 16.047}, "sites": [["Au", "3a", 0, 0, 0], ["In", "3a", 0, 0, 0.397], ["In", "3a", 0, 0, 0.59], ["Ga", "3a", 0, 0, 0.1687]], "relaxed_in": "r²SCAN", "before_relaxation": {"source": "a calculated one from the Alexandria database", "space_group": "R3m", "cell": {"a": 4.555, "c": 16.308}, "sites": [["Au", "3a", 0, 0, 0], ["In", "3a", 0, 0, 0.3981], ["In", "3a", 0, 0, 0.5915], ["Ga", "3a", 0, 0, 0.1706]]}}, "notes_on_the_results": {"notes": ["No moments survive from a start with parallel spins."]}, "run_times": {"relaxation_and_ground_state": ["The learned potential PET-MAD, first guess at the structure, which DFT may not use (4 atoms): 12 s on 4 vCPUs (AMD EPYC).", "r²SCAN single point, 3 runs (4 atoms): from 10 s (432 k-points, light settings) to 14 s (432 k-points, spin-polarised, light settings) on 4 vCPUs (Intel Xeon), summing to 35 s.", "r²SCAN relaxation (4 atoms, 500 k-points, 5 steps): 24 s on 4 vCPUs (Intel Xeon).", "r²SCAN relaxation (4 atoms, 2,560 k-points, 6 steps): 10 s on 16 vCPUs (AMD EPYC).", "r²SCAN single point with band energies (4 atoms, 675 k-points, bands at 264 k-points): 33 s on 4 vCPUs (Intel Xeon).", "r²SCAN single point with density of states (4 atoms, 1,600 k-points): 37 s on 4 vCPUs (Intel Xeon).", "r²SCAN+SOC single point with density of states (4 atoms, 1,600 k-points): 23 s on 16 vCPUs (Intel Xeon).", "Together these used 18 vCPU-minutes."]}}